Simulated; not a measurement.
{"formula": "C10H16B2Cl6P2", "space_group": "Cmc2_1", "property": "band gap", "method": {"name": "HSE06, without phonons or spin–orbit coupling, but for the values that name the coupling", "program": "dft", "known_error": "In our tests on crystals of molecules or rare-gas atoms, HSE06's gap was 2 to 4.6 eV narrower than our G₀W₀'s and 3.8 narrower than one measured band gap, though 0.3 above one edge of absorption."}, "notes": ["Coordinates of k are in the reciprocal axes of the conventional cell."], "values": {"band_gap_eV": 5.16, "gap_type": "direct", "valence_top_at": "zone-boundary point k = (0, 1, 0)", "conduction_bottom_at": "zone-boundary point k = (0, 1, 0)", "least_direct_gap_eV": 5.16, "band_gap_with_spin_orbit_eV": 5.16}, "structure": {"cell": {"a": 10.219, "b": 13.311, "c": 13.655}, "sites": [["C", "8b", 0.0686, 0.1174, 0], ["C", "8b", 0.0681, 0.2543, 0.1144], ["C", "8b", 0.137, 0.1862, 0.0573], ["C", "8b", 0.2208, 0.068, 0.506], ["C", "8b", 0.2225, 0.4179, 0.3585], ["H", "8b", 0.121, 0.3069, 0.1601], ["H", "8b", 0.1453, 0.1068, 0.548], ["H", "8b", 0.1522, 0.3851, 0.4097], ["H", "8b", 0.174, 0.4745, 0.3136], ["H", "8b", 0.2112, 0.4694, 0.0557], ["H", "8b", 0.2431, 0.1864, 0.0587], ["H", "8b", 0.2365, 0.1408, 0.8121], ["H", "8b", 0.2264, 0.3775, 0.9611], ["B", "4a", 0, 0.0303, 0.3487], ["B", "4a", 0, 0.3539, 0.6957], ["P", "8b", 0.148, 0.0236, 0.9263], ["Cl", "4a", 0, 0.0287, 0.7269], ["Cl", "4a", 0, 0.168, 0.3486], ["Cl", "4a", 0, 0.2828, 0.5779], ["Cl", "4a", 0, 0.491, 0.6656], ["Cl", "8b", 0.1491, 0.3231, 0.7668]], "relaxed_in": "r²SCAN+rVV10", "starting_structure": "a measured one from the Crystallography Open Database"}, "ground_state": {"method": "r²SCAN+rVV10", "program": "dft", "energy_above_hull_meV_per_atom": 35, "band_gap_eV": 4.3, "magnetic_order": "none"}, "notes_on_the_results": {"notes": ["Spin–orbit coupling doesn't change the gap in r²SCAN on this structure, and so is taken not to change HSE06's."]}, "run_times": {"this_property": ["HSE06 single point with band energies (72 atoms, 8 k-points, bands at 3 k-points): 42 s on 32 vCPUs (Intel Xeon).", "r²SCAN single point, 2 runs (72 atoms): 11 s (16 k-points) and 24 s (48 k-points) on 16 vCPUs (AMD EPYC).", "r²SCAN single point with band energies, 3 runs (72 atoms, 16 k-points): from 34 s (bands at 14 k-points) to 71 s (bands at 52 k-points) on 16 vCPUs, summing to 2.5 min.", "r²SCAN+SOC single point with band energies (72 atoms, 16 k-points, with a search for the band edges over many further k-points): 3.2 min on 16 vCPUs (AMD EPYC).", "Together these used 2.0 vCPU-hours.", "Of these, the runs added for a study of the band edges with spin–orbit coupling (methods run: r²SCAN, r²SCAN+SOC) used 1.7 vCPU-hours.", "A calculation may also rest on runs that weren't added for it."]}}